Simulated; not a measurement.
{"formula": "BaAl2Ge2", "space_group": "Pnma", "property": "relaxed structure and formation energy", "method": {"name": "r²SCAN", "program": "dft", "known_error": "On alloys and other crystals with few anions or none in our tests, it missed measured formation enthalpies by 0.05 eV per atom and volumes by 1.5% on average. Its competing phases and elements may have used one too. Put on one zero, their energies agreed within 0.13 meV per atom in nine of ten, but about one magnetic run in fifty ended in another state."}, "notes": ["A learned potential took the relaxation's first steps, and DFT finished it. No distortion of lower symmetry was looked for, except any that an order of spins or orbitals brings, so the crystal may be unstable against one.", "The hull is built from a list of measured and predicted phases of these elements, in the same method. Most of those were relaxed by a learned potential and then loosely by DFT, which in a few left the potential's cell as it was.", "A label such as Al1 counts that element's sites, in the structure's order.", "The formation energy is relative to bcc Ba, fcc Al and diamond Ge."], "caution": "Some of these results are doubtful; see the notes after them.", "values": {"formation_energy_eV_per_atom": -0.495, "energy_above_hull_meV_per_atom": 0, "cohesive_energy_eV_per_atom": 3.89, "band_gap_eV": 0.0, "states_at_fermi_level_per_eV_per_atom": 0.05, "unenhanced_sommerfeld_coefficient_mJ_per_K2_per_mol_of_atoms": 0.12, "density_g_per_cm3": 4.64, "volume_Å3_per_atom": 24.11, "magnetic_order": "none", "dimensions_of_bonding": 3, "is_polar": false, "nearest_neighbours_Å": {"Al–Ge": 2.54, "Ba–Ge": 3.3}, "neighbours": {"Ba": "7 Ge at 3.30 to 3.65 Å and 9 Al at 3.41 to 3.88 Å [2 more Ge at 4.33 to 4.34 Å]", "Al1": "4 Ge (2 at 2.54, 1 at 2.57 and 1 at 2.59 Å), 2 Al at 3.44 Å and 5 Ba (2 at 3.72, 2 at 3.80 and 1 at 3.85 Å)", "Al2": "4 Ge (3 at 2.58 and 1 at 2.59 Å), 2 Al at 3.14 Å and 4 Ba (1 at 3.41, 2 at 3.60 and 1 at 3.88 Å)", "Ge1": "4 Al (2 at 2.54 and 2 at 2.59 Å) and 3 Ba (1 at 3.30 and 2 at 3.36 Å)", "Ge2": "4 Al (1 at 2.57 and 3 at 2.58 Å) and 4 Ba (2 at 3.54 and 2 at 3.65 Å) [1 more Ba at 4.34 Å]"}, "shortest_distances_of_other_pairs_Å": {"Ge–Ge": 3.81}, "lowest_mixture_of_other_formulas": [{"formula": "BaGe2", "space_group": "Pnma", "share_of_atoms": 0.6, "formation_energy_eV_per_atom": -0.631, "structure_is_from": "the Materials Project"}, {"formula": "Al", "share_of_atoms": 0.4}], "energy_above_that_mixture_meV_per_atom": -116}, "measured": ["Measured at an unlisted temperature: a = 10.210 Å, b = 4.276 Å and c = 10.987 Å (Leoni et al., Solid State Sciences 5, 139, 2003; COD 1532737). The relaxed volume is 0.5% larger. In the measured cell, the relaxed fractional coordinates put every atom within 0.04 Å of its measured place.", "Measured: volume 23.98 Å³/atom (diffraction)."], "structure": {"cell": {"a": 10.271, "b": 4.272, "c": 10.99}, "sites": [["Ba", "4c", 0.2484, 0.25, 0.1752], ["Al", "4c", 0.0411, 0.25, 0.8833], ["Al", "4c", 0.1003, 0.25, 0.4528], ["Ge", "4c", 0.3527, 0.25, 0.4594], ["Ge", "4c", 0.4769, 0.25, 0.843]], "relaxed_in": "r²SCAN", "before_relaxation": {"source": "a measured one from the Crystallography Open Database", "space_group": "Pnma", "cell": {"a": 10.21, "b": 4.276, "c": 10.987}, "sites": [["Ba", "4c", 0.2481, 0.25, 0.1743], ["Al", "4c", 0.044, 0.25, 0.8824], ["Al", "4c", 0.1028, 0.25, 0.4532], ["Ge", "4c", 0.355, 0.25, 0.4604], ["Ge", "4c", 0.4761, 0.25, 0.8431]]}}, "notes_on_the_results": {"notes": ["The states at the Fermi level are averaged over about 0.1 eV. Its bands overlap so little that this average may be what gives it most of them, so they and the Sommerfeld coefficient are only rough.", "Another structure of this formula, a measured one (COD 1532740) in space group I4/mmm, lies 11 meV per atom above the crystal.", "The relaxed crystal is itself among the listed phases, one from the Materials Project, and the Materials Project or the COD lists a sample in its space group.", "No moments survive from a start with parallel spins.", "It has no gap, as the valence and conduction bands overlap, by at least 0.16 eV.", "Its bands, in r²SCAN, touch or overlap only slightly, and that functional can close a real gap."]}, "run_times": {"relaxation_and_ground_state": ["r²SCAN single point, 2 runs (20 atoms): 10 s (72 k-points, light settings) and 22 s (24 k-points, spin-polarised) on 4 vCPUs (AMD EPYC).", "r²SCAN single point, 2 runs (20 atoms): 14 s (192 k-points) and 18 s (72 k-points, spin-polarised, light settings) on 16 vCPUs (AMD EPYC).", "r²SCAN relaxation (20 atoms, 84 k-points, 5 steps): 13 s on 16 vCPUs (AMD EPYC).", "r²SCAN single point with band energies, 3 runs (20 atoms, 96 k-points): from 12 s (bands at 20 k-points) to 22 s (bands at 117 k-points) on 16 vCPUs (AMD EPYC), summing to 46 s.", "Together these used 26 vCPU-minutes."]}}